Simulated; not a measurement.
{"formula": "ZrTi2Pd4As4", "space_group": "Pm", "property": "band gap", "method": {"name": "HSE06, without phonons or spin–orbit coupling", "program": "dft", "known_error": "In our tests HSE06 closed several narrow gaps, of up to 0.3 eV, and an optical one of 0.75 eV. A zero can also be false where the real crystal has a lower symmetry."}, "values": {"band_gap_eV": 0.0}, "structure": {"cell": {"a": 6.478, "b": 3.836, "c": 7.612, "beta": 91.13}, "sites": [["Zr", "1a", 0, 0, 0], ["Ti", "1a", 0.4991, 0, 0.1327], ["Ti", "1b", 0.9165, 0.5, 0.6228], ["Pd", "1a", 0.0909, 0, 0.3746], ["Pd", "1a", 0.6004, 0, 0.7427], ["Pd", "1b", 0.311, 0.5, 0.8737], ["Pd", "1b", 0.8177, 0.5, 0.253], ["As", "1a", 0.1937, 0, 0.684], ["As", "1a", 0.6808, 0, 0.432], ["As", "1b", 0.2402, 0.5, 0.1993], ["As", "1b", 0.7064, 0.5, 0.9357]], "relaxed_in": "r²SCAN", "starting_structure": "a calculated one from the Open Quantum Materials Database"}, "ground_state": {"method": "r²SCAN", "program": "dft", "energy_above_hull_meV_per_atom": 12, "band_gap_eV": 0.0, "magnetic_order": "none"}, "notes_on_the_results": {"notes": ["The valence and conduction bands overlap, by at least 0.33 eV."]}, "run_times": {"this_property": ["HSE06 single point with band energies (11 atoms, 105 k-points, bands at 14 k-points): 35 s on 16 vCPUs (AMD EPYC)."]}}